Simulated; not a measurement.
{"formula": "NbFeSb", "space_group": "F-43m", "property": "point defect", "of": {"defect": "Nb vacancy"}, "method": {"name": "r²SCAN supercell at one k-point, searched from several starting structures in PBEsol, corrected for its size, and set against HSE06's band edges", "program": "VASP 6.6.1, with our DFT code for the band edges and the permittivity, and pydefect 0.10.1 for the correction"}, "caution": "Some of these results are doubtful; see the notes after them.", "values": {"host_band_gap_eV": 1.26, "stable_charges": null, "transition_levels": [{"charges": "0/-1", "above_valence_band_eV": null, "below_conduction_band_eV": null}, {"charges": "-1/-2", "above_valence_band_eV": 0.68, "below_conduction_band_eV": 0.58}, {"charges": "-2/-3", "above_valence_band_eV": 1.2, "below_conduction_band_eV": 0.07}], "formation_energy_with_fermi_level_at_valence_band_top_eV": {"0": null, "-1": 2.63, "-2": 3.32, "-3": 4.51}, "formation_energy_with_fermi_level_in_mid_gap_eV": 2.0, "growth_for_these_energies": {"favours_the_defect": "most", "chemical_potentials_from_elements_at_0_K_eV": {"Nb": -0.58}, "in_equilibrium_with": ["elemental Fe", "solid NbSb₂ from the Materials Project"]}, "opposite_growth": {"chemical_potentials_from_elements_at_0_K_eV": {"Nb": -0.34}, "in_equilibrium_with": ["elemental Fe", "solid Nb₃Sb from the Materials Project"], "adds_to_formation_energy_eV": 0.24}, "unpaired_electrons": {"0": 1, "-1": 2, "-2": 3, "-3": 2}, "capture_of_a_carrier": {"charge_before": -2, "captures": "hole", "zero_phonon_line_eV": 0.68, "relaxation_energy_eV": 0.08, "mean_phonon_energy_meV": null, "huang_rhys_factor": null, "classical_barrier_to_nonradiative_capture_eV": null, "emission_peak_if_radiative_eV": 0.6, "emission_width_at_300_K_eV": 0.15}}, "structure": {"cell": {"a": 5.925}, "sites": [["Nb", "4a", 0, 0, 0], ["Fe", "4c", 0.25, 0.25, 0.25], ["Sb", "4b", 0.5, 0.5, 0.5]], "relaxed_in": "r²SCAN", "starting_structure": "a calculated one from the Materials Project"}, "ground_state": {"method": "r²SCAN", "program": "our DFT code", "energy_above_hull_meV_per_atom": 0, "magnetic_order": "none"}, "notes_on_the_results": {"notes": ["Charges from +3 to −3 were calculated, in a supercell of 48 atoms whose images lie 10.3 Å apart. There, at one mean-value k-point, away from Γ, VASP relaxed 22 defect structures with PBEsol, and then, with r²SCAN, the best at each charge that the defect held. A relaxation stops, often at its first step in the second functional, once it is predicted to gain under 4 meV more in the first or 8 meV in the second, and that gain is counted. One that runs out of steps may have up to 50 meV left. The size correction (after Kumagai and Oba) uses a static permittivity of 41.", "Aligned by the mean electrostatic potential, HSE06's valence-band top lies 0.39 eV below r²SCAN's, and its conduction-band bottom 0.14 eV above r²SCAN's, whose gap is 0.73 eV with the supercell's settings. These values leave out spin–orbit coupling, which hardly changes the ground state's gap. Unless it is said below, a deep level stays put while those edges move, so its depth changes by that edge's shift.", "At a charge of +1, its 4 nearest Fe (at first 2.57 Å away) move about 0.05 Å inwards, and its 6 nearest Sb (at first 2.96 Å away) move by under 0.05 Å on average. At a charge of −1, with two unpaired electrons and 65% of the atoms' spin on four Fe, its 4 nearest Fe (at first 2.57 Å away) move by under 0.05 Å on average, and its 6 nearest Sb (at first 2.96 Å away) move by under 0.05 Å on average. At a charge of −2, with three unpaired electrons and 67% of the atoms' spin on four Fe, its 4 nearest Fe (at first 2.57 Å away) move about 0.05 Å outwards, and its 6 nearest Sb (at first 2.96 Å away) move about 0.05 Å inwards. At a charge of −3, with two unpaired electrons and 60% of the atoms' spin on three Fe, its 4 nearest Fe (at first 2.57 Å away) move about 0.1 Å outwards, and its 6 nearest Sb (at first 2.96 Å away) move about 0.05 Å inwards.", "At a charge of −2 the defect can capture a hole from the valence-band top, which frees 0.68 eV. The atoms then move, by 1.1 amu^½ Å in mass-weighted distance, and give 0.08 eV to phonons, so the emission peaks at 0.60 eV. Of that relaxation, 0.04 eV is the correction for the cell's size, mostly for the ions' polarisation beyond it. The motion and its forces are only those within the cell. They relax too little within the cell for the phonons' energy to be told from noise, but by a classical estimate the band is 0.15 eV wide at half its height at 300 K. As it came, that energy is 27 meV, for a Huang–Rhys factor of 2.9, which is only for information. The two states' parabolas cross 1.1 eV up, which is the classical barrier to capture without light. Any error in HSE06's gap passes into these energies. With so little relaxation the barrier can't be told from noise either. In our tests in GaN, this method's emission peaks were 0.15 to 0.9 eV too low.", "That near the conduction-band bottom, and at so high a charge, (−2/−3) may not lie in the gap at all, given the error of the correction for the cell's size.", "These further numbers aren't settled. A state at a charge of +2 isn't counted, since a carrier is too loosely held for this method to be trusted on its energy. If it is counted, then by r²SCAN's own states, at +2, +1, 0, −1, −2 and −3, (+2/+1) lies 0.03 eV above the valence-band top. A carrier in a wide orbital is counted from its band edge there, and moves with it from r²SCAN to HSE06. The energy of so spread a hole depends on the cell. At its one k-point, the perfect crystal's highest filled level lies 0.20 eV below the valence-band top.", "The charge 0 misses being stable by 0.21 eV. But its hole is taken to move with the valence-band top from r²SCAN to HSE06, which adds 0.39 eV, while those at +1 aren't, in much the same structure. So it may be stable, and its energy and levels aren't settled. A separate search, for the crystal's doping limits, found this defect lower, with a formation energy at the valence-band top of 6.81 eV at a charge of −5. So which charges are stable isn't settled, nor is any level or energy that this undercuts. Whether a charge more positive than 0 is stable isn't known, since that turns on an energy that this method can't give.", "These numbers aren't settled, and are only for information. The charges that came out stable are +1, −1, −2 and −3. With the Fermi level at the valence-band top, the formation energy came out at 2.12 eV at a charge of +1 and 2.59 eV at 0. Counted from the valence-band top, the runs put the level (+1/−1) at 0.26 eV.", "The level (−2/−3) lies inside r²SCAN's own conduction band, and would leave the gap if it moved with that edge to HSE06's. Its structure at a charge of 0 isn't described here, and may differ by bonds that are broken or made. Each charge's spin was chosen at a k-point that splits degenerate levels, and in PBEsol unless another came close there, so a higher one may be the true one. HSE06 may make the gap of a non-magnetic compound of Fe far too wide, as it does pyrite's by over 1 eV, so levels may lie nearer one edge or both than is given. The edges' error also passes into the formation energies of charged states, and of those with a shallow or localised carrier.", "The remaining notes are on the crystal's structure and ground state.", "Without spin–orbit coupling, a narrow gap in r²SCAN of a compound of Sb, Te, Hg or Tl can be too wide as well as too narrow."], "on_the_method": {"known_error": "This sort of defect wasn't checked systematically, but donors' levels deeper than 0.1 eV were 0.4 eV from measured ones on average, and anion vacancies' 0.6 eV; formation energies were 0.5 eV off for Schottky and Frenkel pairs, nearly all in halides, and a like calculation of neutral oxygen vacancies was 0.8 eV off."}}, "run_times": {"this_property": ["Our DFT code, r²SCAN single point (3 atoms, 6×6×6 k-mesh): 4 s on 4 vCPUs (AMD EPYC).", "Our DFT code, HSE06 single point with band energies (3 atoms, 7×7×7 k-mesh, bands at 4 k-points): 35 s on 16 vCPUs (AMD EPYC).", "Our DFT code, r²SCAN single point with band energies (3 atoms, 7×7×7 k-mesh, bands at 4 k-points): 4 s on 4 vCPUs (AMD EPYC).", "Our DFT code, r²SCAN DFPT Γ-point phonons, permittivity and Born charges with their ground state (3 atoms, 432 k-points, further k-points of its own for the field's response): 15 s on 4 vCPUs (AMD EPYC).", "pydefect, finite-size charge corrections, 27 runs: 1 to 4 s each on 4 vCPUs (AMD EPYC), summing to 57 s.", "Its runs, timed or not, include those on the perfect crystal, and any on an element, but not those behind its hull of competing phases."]}}